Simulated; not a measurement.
{"formula": "ZrSe2S", "space_group": "P2_1/m", "property": "electric field gradients and quadrupole couplings", "method": {"name": "r²SCAN+rVV10", "program": "dft", "known_error": "In our tests on 74 crystals, 83 quadrupole couplings of various elements lay typically 10% from the measured ones, and within 25% four times in five, though small ones can be far off."}, "notes": ["The gradients are for atoms at rest. Vzz is the tensor's principal value of largest size. A coupling is the size of eQVzz/h, for the isotope's tabulated quadrupole moment Q (Stone, IAEA, INDC(NDS)-0833, 2021). A site's number counts its element's sites in the structure's order."], "caution": "Some of these results are doubtful; see the notes after them.", "structure": {"cell": {"a": 5.288, "b": 3.709, "c": 9.36, "beta": 97.61}, "sites": [["Zr", "2e", 0.2167, 0.25, 0.3536], ["Se", "2e", 0.0512, 0.25, 0.8226], ["Se", "2e", 0.6108, 0.25, 0.8305], ["S", "2e", 0.7375, 0.25, 0.4497]], "relaxed_in": "r²SCAN+rVV10", "starting_structure": "a calculated one from the Open Quantum Materials Database"}, "values": {"sites": {"Zr": {"Vzz_1e21_V_per_m2": 1.7, "asymmetry": 0.82, "isotope": "91Zr", "quadrupole_coupling_size_MHz": 7.24, "highest_NQR_line_MHz": 1.97}, "Se1": {"Vzz_1e21_V_per_m2": 48.9, "asymmetry": 0.07}, "Se2": {"Vzz_1e21_V_per_m2": 49.8, "asymmetry": 0.06}, "S": {"Vzz_1e21_V_per_m2": -1.72, "asymmetry": 0.94, "Vzz_axis": "along b", "isotope": "33S", "quadrupole_coupling_size_MHz": 2.88, "highest_NQR_line_MHz": 1.64}}}, "ground_state": {"method": "r²SCAN+rVV10", "program": "dft", "energy_above_hull_meV_per_atom": 0, "magnetic_order": "none"}, "notes_on_the_results": {"notes": ["By Löwdin's projections, S's p orbital along the axis of Vzz holds 1.58 electrons, and the two across it 1.56 each on average. These counts move charge from anions to cations, so they compare only between sites with like neighbours, and to about 0.03 electron. In our tests an imbalance of under 0.2 electron followed the gradient poorly.", "Where the asymmetry is near 1, Vzz's sign and axis say little.", "The remaining notes are on the crystal's structure and ground state.", "At its size, the gap in r²SCAN+rVV10 is typically 20 to 40% too narrow, by our tests, and can be under half the real one."]}, "run_times": {"this_property": ["r²SCAN+rVV10 single point with electric field gradients (8 atoms, 210 k-points): 14 s on 4 vCPUs (AMD EPYC).", "r²SCAN+rVV10 single point (8 atoms, 210 k-points): 20 s on 4 vCPUs (AMD EPYC).", "Together these used 2.3 vCPU-minutes."]}}